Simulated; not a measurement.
{"formula": "AgCuF3", "space_group": "C2/c", "property": "altermagnetism and spin splitting", "method": {"name": "r²SCAN+U (U = 3 eV on Cu)", "program": "dft", "known_error": "Its classing of a given order agreed with a second analysis for all 137 antiferromagnets in our tests, so it is as sure as the calculated order and structure."}, "notes": ["In the calculated order, spins are opposed in all of the Cu–Cu pairs at 3.77 Å and in none at 4.05 Å. The real crystal's pattern can be another.", "The remaining notes are on the crystal's structure and ground state.", "In our tests on five chlorides and bromides, the gap in r²SCAN with a U was up to 1.5 eV too narrow. We have tested no fluoride, whose gap may be several eV too narrow.", "r²SCAN+U can choose the wrong magnetic order, or give one to a crystal that really has none.", "Where Cu is beyond divalent, the gap and the moments can be false: r²SCAN with a U gave both to LaCuO₃, whose films are paramagnetic metals (Wang et al., arXiv:2504.07369, 2025).", "With a U, an order of the d orbitals can distort a crystal far more than it really does."], "structure": {"cell": {"a": 9.428, "b": 5.765, "c": 5.698, "beta": 126.81}, "sites": [["Ag", "4e", 0, 0.2437, 0.25], ["Cu", "4c", 0.25, 0.25, 0], ["F", "4e", 0, 0.6537, 0.25], ["F", "8f", 0.1992, 0.023, 0.1787]], "relaxed_in": "r²SCAN+U (U = 3 eV on Cu)", "starting_structure": "a calculated one from the Materials Project"}, "values": {"is_altermagnet": false, "largest_spin_moment_within_a_sphere_μB": 0.79, "best_other_order_less_best_altermagnet_meV_per_magnetic_atom": -5.7}, "ground_state": {"method": "r²SCAN+U", "program": "dft", "energy_above_hull_meV_per_atom": 1, "magnetic_order": "antiferromagnetic"}, "notes_on_the_results": {"notes": ["It isn't an altermagnet, since a translation takes one spin's atoms to the other's, which makes the two spins' bands the same at every k-point. Of the orders that were searched, the best altermagnet lies 5.7 meV per Cu higher. That compares the best order of each sort on the structure and k-points of the search's rougher runs, and so leaves out what each gains by relaxing.", "The remaining notes are on the crystal's structure and ground state.", "The crystal's relaxation began in space group R-3c with 10 atoms in the primitive cell, and didn't keep that symmetry."]}}